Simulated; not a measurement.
{"property": "how strain changes a hop's barrier", "host": "rock-salt TiN", "formula": "TiN", "defect": "Sn on a site of Ti paired with a vacancy of Ti", "symbol": "Sn_Ti–v_Ti", "method": "Plane-wave PAW DFT, in a supercell of 128 sites with 4×4×4 k-points, Methfessel–Paxton smearing of 0.2 eV and the defect's own symmetry, at 0 K and without vibrations, dispersion or spin–orbit coupling. The starts are the lowest form and the highest saddle of the lowest path for long-range travel that a search with elastic bands had found in r²SCAN, without strain and with an older build. That path keeps the vacancy within 4.3 Å of the guest. PBEsol relaxed the atoms to 0.005 eV/Å without strain, and to 0.01 at each strain of the series. The saddle, to twice those forces, came from a minimum-mode search on 2×2×2 k-points that tested its curvature and order once but not its ends, and was mostly followed by relaxations across that mode and our own Newton steps along it. r²SCAN and RPBE each moved the atoms again, without strain. Each method has its own lattice and elastic constants, and its cutoff's middle is 510 eV in PBEsol, 570 eV in r²SCAN and 510 eV in RPBE. Each relaxed cell was searched for lower electronic states of that symmetry. A strained one starts from the unstrained structure and magnetic order, so another form may come lower under strain. Dipoles come from the stress less the perfect supercell's, averaged over the defect's own symmetry.", "known_error": "This kind missed its check against measurements. The main methods missed five measured migration volumes, all small and four of them in metals, by 93% of their mean size on average, and one in its sign. PBEsol came within 15% on average of ten activation volumes of diffusion in Cu, Ag, Au and Al, but those are mostly the vacancy's formation. Five interstitials' anisotropies at rest in bcc metals came within 4% on average, though four were measured only as one range. No compound or saddle's anisotropy was checked. The k-mesh suits the barrier and the migration volume, in which its error mostly cancels, but is coarse for each state's own relaxation volume and dipole. ", "definitions": "Strain and stress are positive in tension. The conventional cell's a lies along x and its b in the plane of x and y, and tensors are listed as xx, yy, zz, yz, xz and xy. The elastic dipole is minus the formation energy's slope in the strain, with the atoms' chemical potentials fixed. The relaxation volume is that energy's slope in the pressure, where 1 Å³ is 6.24 meV/GPa. It's the crystal's change of volume at a fixed number of sites. An atom's listed neighbours are only its nearest, and may leave out bonds that are over about a tenth longer. So these volumes and the series leave out the new site that a vacancy's atom may take elsewhere, which its formation volume and enthalpy would include. The barrier is the saddle's energy over the lowest form's, which needn't lie beside it, and leaves out the defect's formation. The migration dipole is the saddle's less the mean over the lowest form's orientations, and a positive migration volume means that pressure raises the barrier. Under biaxial strain the crystal is a film on the named plane with a free face, and under uniaxial stress a bar along the named direction with free sides, both by linear elasticity. Slopes are for the printed orientation under each equivalent plane or direction. The series takes at each sign the one that lowers the energy most, as if the defect could turn, and does so for the form and the saddle separately, so it gives the easiest copy of this hop, which needn't be enough for long-range travel. The barrier's slopes hold only while a strain splits the lowest form's orientations by less than kT.", "notes": ["Another form lay within 0.15 eV of the lowest, and could fall below it under strain."], "host_crystal": {"space_group": "Fm-3m", "a_b_c_Å": {"PBEsol": [4.204, 4.204, 4.204], "r²SCAN": [4.232, 4.232, 4.232], "RPBE": [4.274, 4.274, 4.274]}, "volume_per_atom_Å3": {"PBEsol": 9.29, "r²SCAN": 9.47, "RPBE": 9.76}, "bulk_modulus_GPa": {"PBEsol": 301, "r²SCAN": 296, "RPBE": 262}, "elastic_constants_in_PBEsol_GPa": {"C11": 644, "C12": 129, "C44": 173}}, "lowest_form": {"structure_in_PBEsol": {"point_group_within_0.04_Å": "mm2", "in_words": "One Sn has 6 N at 2.08 to 2.20 Å, and lies 0.15 Å from a site of Ti, which in the perfect crystal has 6 neighbours at a mean 2.10 Å. A site of Ti, which in the perfect crystal has 6 neighbours at a mean 2.10 Å, is empty, with 6 N at 2.15 to 2.20 Å from its middle.", "nearest_atoms_Å": ["Sn -1.00 -1.00 0.00", "N 1.07 -1.20 0.00", "N -1.20 1.07 0.00", "N -1.10 -1.10 2.14", "N -1.10 -1.10 -2.14", "N 1.00 1.00 2.15", "N 3.15 1.00 0.00", "N 1.00 1.00 -2.15", "N 1.00 3.15 0.00", "N -1.10 -3.20 0.00", "N -3.20 -1.10 0.00"]}, "Bader_charges_and_volumes_in_PBEsol": "Sn +2.05 e and 10.3 Å³; the perfect host's N -1.73 e and 10.8 Å³; the perfect host's Ti +1.73 e and 7.8 Å³", "elastic_dipole_eV": {"PBEsol": [6.7, 6.7, 6.8, 0.0, 0.0, -1.0], "r²SCAN": [6.1, 6.1, 5.9, 0.0, 0.0, -0.8], "RPBE": [6.7, 6.7, 6.8, 0.0, 0.0, -0.9]}, "relaxation_volume_Å3": {"PBEsol": 3.6, "r²SCAN": 3.3, "RPBE": 4.1}}, "saddle": {"structure_in_PBEsol": {"point_group_within_0.04_Å": "m", "in_words": "One Sn has 6 N at 2.12 to 2.17 Å, and lies on a site of Ti, which in the perfect crystal has 6 neighbours at a mean 2.10 Å. One Ti lies between the sites, with 2 N at 1.85 to 1.88 Å and 2 N at 2.07 Å. A site of Ti, which in the perfect crystal has 6 neighbours at a mean 2.10 Å, is empty, with 4 N at 2.03 to 2.16 Å and 2 N at 2.33 to 2.34 Å from its middle. A second has the same distances. The host's other largest moves are N by 0.33 Å and N by 0.32 Å.", "nearest_atoms_Å": ["Sn -0.77 -1.65 -0.77", "Ti 0.27 0.86 0.27", "N 1.52 0.36 1.52", "N -1.03 0.44 -1.03", "N -0.71 2.42 1.22", "N 1.22 2.42 -0.71", "N 1.34 -1.74 -0.78", "N -0.78 -1.74 1.34", "N 3.46 0.39 -0.79", "N 1.29 0.39 -2.96", "N -0.79 0.39 3.46", "N -2.96 0.39 1.29", "N -0.80 -3.82 -0.80", "N -0.81 -1.71 -2.94", "N -2.94 -1.71 -0.81"]}, "Bader_charges_and_volumes_in_PBEsol": "Sn +2.02 e and 10.3 Å³; Ti +1.71 e and 8.7 Å³", "elastic_dipole_eV": {"PBEsol": [22.9, 11.3, 22.9, -0.4, 11.0, -0.4], "r²SCAN": [21.8, 12.7, 21.8, -0.3, 10.8, -0.3], "RPBE": [21.6, 14.0, 21.6, -0.5, 9.9, -0.5]}, "relaxation_volume_Å3": {"PBEsol": 10.1, "r²SCAN": 10.1, "RPBE": 11.7}}, "hop": {"largest_moves_between_its_ends": "Ti by (2.1, 0.0, -2.1) Å", "barrier_eV": {"PBEsol": 3.98, "r²SCAN": 3.82, "RPBE": 3.49}, "migration_dipole_eV": {"PBEsol": [16.2, 4.6, 16.2, -0.4, 11.0, -0.4], "r²SCAN": [15.8, 6.7, 15.8, -0.3, 10.8, -0.3], "RPBE": [14.8, 7.3, 14.8, -0.5, 9.9, -0.5]}, "migration_volume_Å3": {"PBEsol": 6.5, "r²SCAN": 6.9, "RPBE": 7.5}, "slopes_of_the_barrier": {"meV_per_%_of_biaxial_strain": {"(0 0 1), (1 0 0)": {"PBEsol": -142, "r²SCAN": -155, "RPBE": -153}, "(0 1 0)": {"PBEsol": -305, "r²SCAN": -286, "RPBE": -263}}, "meV_per_%_of_strain_under_uniaxial_stress": {"[1 0 0], [0 0 1]": {"PBEsol": -127, "r²SCAN": -117, "RPBE": -107}, "[0 1 0]": {"PBEsol": 9, "r²SCAN": -10, "RPBE": -18}}}, "classical_rates_with_an_assumed_prefactor_of_1e13_per_s": {"at_400_°C": {"log10_of_hops_per_s": {"PBEsol": -16.8, "r²SCAN": -15.6, "RPBE": -13.1}, "factor_at_1_GPa_of_pressure": {"PBEsol": 0.49, "r²SCAN": 0.48, "RPBE": 0.45}, "range_of_the_methods_in_decades": 3.7}}}, "agreement_of_the_methods": "Each of the defect's volumes and slopes has 3 methods. Of the 7 that aren't close to zero, they differ on the sign of 1 (the uniaxial slope for the barrier on [0 1 0]), and their range is a median 14% of the largest size.", "series_in_PBEsol": {"hydrostatic_pressure": {"volume_change_%": [-1.5, 0.0, 1.5], "pressure_GPa": [4.67, 0.0, -4.36], "lowest_form": {"mean_distance_from_Sn_to_its_6_nearest_N_Å": [2.131, 2.142, 2.154], "mean_distance_from_an_empty_site_of_Ti_to_its_neighbours_Å": [2.151, 2.169, 2.187]}, "saddle": {"mean_distance_from_Sn_to_its_6_nearest_N_Å": [2.131, 2.142, 2.154], "mean_distance_from_an_empty_site_of_Ti_to_its_neighbours_less_any_that_has_left_its_site_Å": [2.175, 2.191, 2.206]}, "barrier_eV": [4.165, 3.981, 3.796]}, "biaxial_strain_on_(0 0 1)_unless_another_is_named": {"strain_%": [-2.0, -1.0, 0.0, 1.0, 2.0], "stress_GPa": [-16.43, -7.69, 0.0, 6.76, 12.67], "volume_change_per_unit_strain": 1.6, "lowest_form": {"plane": ["(0 0 1)", "(0 0 1)", null, "(0 1 0)", "(0 1 0)"], "mean_distance_from_Sn_to_its_6_nearest_N_Å": [2.118, 2.13, 2.142, 2.155, 2.168], "mean_distance_from_an_empty_site_of_Ti_to_its_neighbours_Å": [2.132, 2.151, 2.169, 2.189, 2.209]}, "saddle": {"plane": ["(0 0 1)", "(0 0 1)", null, "(0 1 0)", "(0 1 0)"], "mean_distance_from_Sn_to_its_6_nearest_N_Å": [2.117, 2.13, 2.142, 2.154, 2.167], "mean_distance_from_an_empty_site_of_Ti_to_its_neighbours_less_any_that_has_left_its_site_Å": [2.157, 2.173, 2.191, 2.206, 2.223]}, "barrier_eV": [4.158, 4.098, 3.981, 3.681, 3.392]}, "uniaxial_stress_along_[1 0 0]_unless_another_is_named": {"strain_%": [-1.0, 0.0, 1.0], "stress_GPa": [-6.35, 0.0, 5.67], "volume_change_per_unit_strain": 0.67, "lowest_form": {"direction": ["[1 0 0]", null, "[0 0 1]"], "mean_distance_from_Sn_to_its_6_nearest_N_Å": [2.137, 2.142, 2.147], "mean_distance_from_an_empty_site_of_Ti_to_its_neighbours_Å": [2.162, 2.169, 2.178]}, "saddle": {"direction": ["[0 1 0]", null, "[1 0 0]"], "mean_distance_from_Sn_to_its_6_nearest_N_Å": [2.137, 2.142, 2.147], "mean_distance_from_an_empty_site_of_Ti_to_its_neighbours_less_any_that_has_left_its_site_Å": [2.183, 2.191, 2.197]}, "barrier_eV": [3.957, 3.981, 3.849]}}, "run_times": ["PBEsol relaxation and search for lower states of the perfect supercell, in the DFT code (128 atoms): 54 s on 32 vCPUs (AMD EPYC).", "PBEsol relaxation and search for lower states, in the DFT code (127 atoms): 419 s on 32 vCPUs (Intel Xeon).", "PBEsol relaxations and searches for lower states under strain of the perfect supercell, in the DFT code, 6 runs (128 atoms): 111 to 701 s each on 32 vCPUs (AMD EPYC).", "PBEsol relaxations and searches for lower states under strain, in the DFT code, 3 runs (127 atoms): 876 to 2,513 s each on 32 vCPUs (AMD EPYC, Intel Xeon).", "PBEsol saddle search, in the DFT code (127 atoms): 406 s on 32 vCPUs (AMD EPYC).", "PBEsol saddle search and search for lower states, in the DFT code (127 atoms): 616 s on 32 vCPUs (AMD EPYC).", "PBEsol saddle searches and searches for lower states under strain, in the DFT code, 3 runs (127 atoms): 1,043 to 3,412 s each on 32 vCPUs (AMD EPYC, Intel Xeon).", "r²SCAN relaxation and search for lower states of the perfect supercell, in the DFT code (128 atoms): 100 s on 32 vCPUs (AMD EPYC).", "r²SCAN relaxation and search for lower states, in the DFT code (127 atoms): 543 s on 32 vCPUs (Intel Xeon).", "r²SCAN saddle search and search for lower states, in the DFT code (127 atoms): 1,005 s on 32 vCPUs (AMD EPYC).", "RPBE relaxation and search for lower states of the perfect supercell, in the DFT code (128 atoms): 62 s on 32 vCPUs (AMD EPYC).", "RPBE relaxation and search for lower states, in the DFT code (127 atoms): 1,659 s on 32 vCPUs (Intel Xeon).", "RPBE saddle search and search for lower states, in the DFT code (127 atoms): 630 s on 32 vCPUs (AMD EPYC)."]}